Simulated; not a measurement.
{"formula": "In", "space_group": "Cmcm", "property": "optical response and colour of a metal", "method": {"name": "r²SCAN", "program": "dft", "known_error": "In our tests on 21 metals, its reflectance near 633 nm missed the measured one by 4 percentage points in the median, but by 19 to 28 in copper, TiN and AuAl₂, and in an earlier test by 38 in VN."}, "notes": ["The spectrum is that of independent particles, without local fields or spin–orbit coupling. The free electrons' damping isn't calculated, but taken as 0.1 eV. The transitions between bands are smeared by 0.1 eV, and their lifetimes, which would smooth peaks and dips, are left out.", "A reflectance is a flat surface's at normal incidence, and the colour is that of its mirror reflection in daylight. They and ε are means over polarisations. The film is free-standing and has that mean ε, and the sunlight is AM1.5G. The sphere is far smaller than the wavelength, and a value for a range is a mean over photon energy.", "The lowest plasmon is taken as the first energy at which ε₁ rises through zero with an ε₂ under 2, or under 5 if that zero is sharp. The strongest peak of energy loss can lie far higher. Over 8 eV ε₁ often grazes zero, so the plasmon can be many eV wide, and another zero could have counted. Its energy hasn't been tested against measurement."], "caution": "The crystal's structure or ground state is in some doubt; see the notes after the results.", "structure": {"cell": {"a": 3.966, "b": 4.94, "c": 5.442}, "sites": [["In", "4c", 0, 0.1744, 0.25]], "relaxed_in": "r²SCAN", "starting_structure": "a calculated one from the Alexandria database"}, "values": {"unscreened_plasma_energy_of_free_electrons_eV": 9.92, "least_unscreened_plasma_energy_over_polarisations_eV": 9.29, "polarisation_of_plasmon_and_onset": "none, as they are those of the mean ε", "lowest_plasmon_eV": 11.03, "interband_onset_eV": null, "reflectance_percent": {"450 nm": 90, "550 nm": 90, "633 nm": 89, "650 nm": 89}, "permittivity_at_633_nm": {"ε1": -41, "ε2": 17}, "interband_ε2": {"0.5 eV": 41, "0.75 eV": 57, "1 eV": 70, "1.25 eV": 49, "1.5 eV": 31, "2 eV": 15, "3 eV": 3.8, "5 eV": 1.0}, "plasmonic_quality_−ε1/ε2_at_633_nm": 2.4, "colour_CIELAB": {"L*": 96, "a*": 0, "b*": 0, "C*": 1}, "sunlight_absorbed_by_an_opaque_piece_percent": 10, "daylight_through_a_10_nm_film_percent": 15, "width_of_hyperbolic_range_eV": 0.0, "absorption_of_a_small_sphere_in_water_um2_per_um3": {"400 to 700 nm": 3.8, "700 to 1350 nm": 1.0}, "mean_interband_ε2_from_800_to_2500_nm": 52}, "measured": ["Measured on In (I4/mmm): plasma energy 10.9 eV (unrestricted Drude plus two-Lorentz fit)."], "ground_state": {"method": "r²SCAN", "program": "dft", "energy_above_hull_meV_per_atom": 9, "magnetic_order": "none"}, "notes_on_the_results": {"notes": ["The free electrons' plasma energy is 9.92 eV (10.2 along a, 9.3 along b and 10.3 along c). With the transitions between bands, the lowest plasmon lies at 11.03 eV, where the mean ε₁ rises through zero and ε₂, with the free electrons' part, is 0.12.", "Up to 8 eV, the mean ε₂ of the transitions between bands has a local peak of 70 at 1.0 eV. It is already over 1 at 0.3 eV, the lowest energy that is looked at, so no onset is given. A clear window, in which it stays under 1 just above the plasmon, is looked for only where the plasmon lies under 5 eV.", "At 633 nm, depending on the polarisation, it reflects 88% along a, 89% along b and 90% along c, a contrast of 2 points.", "The absorption of a small sphere of it in water has no strong, clear peak between 0.5 and 5 eV, but rises to 102 μm² per μm³ by 5 eV. The sphere's plasmon needs ε₁ near −3.5 and a small ε₂.", "The remaining notes are on the crystal's structure and ground state.", "Another structure of this formula, a measured one (COD 2100456) in space group I4/mmm, lies 8 meV per atom below the crystal."]}, "run_times": {"this_property": ["r²SCAN single point with independent-particle optics (2 atoms, 1,176 k-points, 294-point k-mesh for the optics, 30 bands, k·p interpolation between the k-points): 36 s on 4 vCPUs (AMD EPYC)."]}}